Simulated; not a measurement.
{"formula": "AgAu2GeSe4", "space_group": "I222", "property": "Bader charges", "method": {"name": "r²SCAN+rVV10, with Bader's analysis of the density", "program": "our DFT code", "known_error": "In our tests on over 100 crystals, our DFT code's and VASP's mean charges of an element differed by 0.01 e in the median, and by about 0.3 e at most, in perchlorates, where our DFT code's match a calculation with all the electrons."}, "notes": ["A Bader charge is not an oxidation state: in a salt it's usually smaller, and in an alloy it also counts how the atoms share the space.", "Our own script averages the atoms' charges, and gives any maximum of the density on a bond between two like atoms of a non-metal or metalloid to those atoms.", "Electrons between the atoms, as in an electride, count as an atom's unless the density has a maximum there.", "The values leave out spin–orbit coupling."], "structure": {"cell": {"a": 6.616, "b": 6.344, "c": 9.022}, "sites": [["Ag", "2a", 0, 0, 0], ["Au", "4h", 0.5, 0.2685, 0], ["Ge", "2d", 0, 0.5, 0], ["Se", "8k", 0.2009, 0.2831, 0.8414]], "relaxed_in": "r²SCAN+rVV10", "starting_structure": "a calculated one from the Alexandria database"}, "values": {"mean_charges_e": {"Ag": 0.36, "Au": 0.07, "Ge": 0.99, "Se": -0.37}, "mean_basin_volumes_Å3": {"Ag": 20.4, "Au": 24.8, "Ge": 14.7, "Se": 26.2}}, "ground_state": {"method": "r²SCAN+rVV10", "program": "our DFT code", "energy_above_hull_meV_per_atom": 96, "magnetic_order": "none"}, "run_times": {"this_property": ["Our DFT code, r²SCAN+rVV10 single point with Bader charges (8 atoms, 8×8×8 k-mesh): 15 s on 16 vCPUs (AMD EPYC)."]}}